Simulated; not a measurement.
{"formula": "MgCuAs", "space_group": "P4/nmm", "property": "self-trapping of a carrier as a small polaron", "of": {"carrier": "electron"}, "method": {"name": "r²SCAN supercell at one k-point, searched from several distortions in PBEsol, with the carrier's self-interaction avoided by taking its energy from an orbital of the distorted, neutral cell and its forces from a run with a twentieth of it", "program": "VASP 6.6.1, with our DFT code for the permittivities", "known_error": "In 34 cases in oxides and halides, of which only three were free holes, it agreed with measurement on whether a carrier traps itself."}, "notes": ["A starting distortion around a single atom was calculated for Cu and Mg, and for no other element.", "The remaining notes are on the crystal's structure and ground state.", "A real form can lie above another if it is made at high pressure or temperature. DFT can also misrank two forms, as r²SCAN puts rutile above anatase, and hcp Co above bcc."], "caution": "The crystal's structure or ground state is in some doubt; see the notes after the results.", "structure": {"origin_choice": 2, "cell": {"a": 3.961, "c": 6.266}, "sites": [["Mg", "2c", 0.25, 0.25, 0.3209], ["Cu", "2a", 0.75, 0.25, 0], ["As", "2c", 0.25, 0.25, 0.7466]], "relaxed_in": "r²SCAN", "starting_structure": "a calculated one from the Materials Project"}, "values": {"trapping_energy_eV": 0.0}, "ground_state": {"method": "r²SCAN", "program": "our DFT code", "energy_above_hull_meV_per_atom": 22, "magnetic_order": "none"}, "notes_on_the_results": {"notes": ["The supercell has 48 atoms, and its images lie 10.1 Å apart. In that cell, at one mean-value k-point, away from Γ, VASP relaxed three starting distortions with PBEsol, in which none bound the electron, and then the likeliest of them with r²SCAN. In r²SCAN, at that k-point, the undistorted cell's lowest empty orbital is 55% on Cu, 31% on Mg and 15% on As, counting only what lies within spheres about the atoms, which would miss much of it if it is s-like.", "No self-trapped electron was found. From the likeliest starting structure it spread too far to count as localised in both functionals, even when the forces that it exerts on the atoms were artificially increased. So the trapping energy is given as 0. A large polaron, wider than the cell, isn't ruled out.", "The remaining notes are on the crystal's structure and ground state.", "Another structure of this formula, in space group Pnma, lies 7 meV per atom below the crystal.", "In r²SCAN, a gap as narrow as this crystal's is often half the real one, or less."]}, "run_times": {"this_property": ["Our DFT code, r²SCAN single point (6 atoms, 96 k-points): 6 s on 4 vCPUs (AMD EPYC).", "Our DFT code, r²SCAN DFPT permittivity and Born charges with their ground state (6 atoms, 108 k-points): 3.4 min on 4 vCPUs (AMD EPYC).", "Our DFT code, r²SCAN DFPT Γ-point phonons with their ground state (6 atoms, 108 k-points): 4.2 min on 4 vCPUs (AMD EPYC)."]}}